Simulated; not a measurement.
{"formula": "RbTi2(PO4)3", "space_group": "R-3c", "property": "relaxed structure and ground state", "method": {"name": "vdW-DF2", "program": "VASP 6.6.1", "in_general": "The crystal is relaxed with density functional theory in VASP, a plane-wave PAW code, using vdW-DF2, a nonlocal van der Waals functional, with spin. DFT starts from a learned potential's guess (PET-MAD or PET-OMat) where that lies near the starting structure, and from the starting structure too where the guess goes far. A few collinear magnetic orders are tried wherever a moment survives, and the relaxation keeps the starting symmetry unless such an order lowers it. All this is at 0 K, for perfectly ordered crystals, without zero-point energy, spin–orbit coupling or a Hubbard U. VASP gives the energies, forces and stresses, and our own optimiser moves the atoms and the cell, with the stress corrected for the finite cutoff."}, "structure": {"cell": {"a": 8.482, "c": 24.06}, "sites": [["Rb", "6b", 0, 0, 0], ["Ti", "12c", 0, 0, 0.1511], ["P", "18e", 0.2799, 0, 0.25], ["O", "36f", 0.0312, 0.201, 0.8983], ["O", "36f", 0.065, 0.2127, 0.1994]], "relaxed_in": "vdW-DF2", "starting_structure": "a measured one from the Crystallography Open Database", "before_relaxation": {"space_group": "R-3c", "cell": {"a": 8.29, "c": 23.53}, "sites": [["Rb", "6b", 0, 0, 0], ["Ti", "12c", 0, 0, 0.1514], ["P", "18e", 0.2804, 0, 0.25], ["O", "36f", 0.0304, 0.2008, 0.8982], ["O", "36f", 0.0657, 0.2126, 0.1993]]}}, "values": {"volume_Å3_per_atom": 13.88, "density_g_per_cm3": 3.1, "formation_energy_eV_per_atom": -2.695, "band_gap_eV": 2.52, "least_direct_gap_eV": 2.55, "magnetic_order": "none"}, "measured": ["Measured at 295 K: a = 8.290 Å and c = 23.530 Å (Duhlev, Acta Crystallographica C, 1994; COD 2010095). The relaxed volume is 7.0% larger. In the measured cell, the relaxed fractional coordinates put every atom within 0.01 Å of its measured place."], "notes_on_the_results": {"notes": ["Relaxed RbTi₂(PO₄)₃: space group R-3c, 36 atoms in the primitive cell, 13.88 Å³ per atom, 3.10 g/cm³", "Neighbours: Rb has 12 O (6 at 2.92 and 6 at 3.44 Å) [6 more O at 4.09 Å]. Ti has 6 O at 1.98 Å [TiO₆ octahedron, angles 87 to 97°]. P has 4 O (2 at 1.55 and 2 at 1.56 Å). O1 has 1 P at 1.55 Å, 1 Ti at 1.98 Å (P–O–Ti 160°) and 1 Rb at 2.92 Å. O2 has 1 P at 1.56 Å, 1 Ti at 1.98 Å (P–O–Ti 144°) and 1 Rb at 3.44 Å. The shortest Rb–Ti distance is 3.63 Å and Rb–P 3.67 Å.", "Formation energy: −2.695 eV per atom, from bcc Rb (space group Im-3m), hcp Ti (space group P6_3/mmc), black P (space group Cmce; measured enthalpies usually start from red P or else from white P, which lies higher) and O₂ molecules.", "Magnetism: no moments survive from a start with parallel spins.", "Band gap (vdW-DF2): 2.52 eV, indirect, from Γ to a point near k = (0, 0, 0.84). At their nearest, the two edges' k-points lie 0.22 Å⁻¹ apart. The least direct gap is 2.55 eV, at a point near k = (0, 0, 0.64). Here k is in the reciprocal axes of the conventional cell."]}, "run_times": {"this_calculation": ["The learned potential PET-MAD, first guess at the structure, which DFT may not use (36 atoms): 12 s on 4 vCPUs (Intel Xeon).", "VASP, vdW-DF2 single point, 2 runs (36 atoms): 4.2 min (50 k-points) and 4.8 min (16 k-points, spin-polarised, light settings) on 32 vCPUs (AMD EPYC).", "The learned potential PET-OMat, finite-difference Hessian to precondition DFT's relaxation (36 atoms): 13 s on 4 vCPUs (AMD EPYC).", "VASP, vdW-DF2 relaxation (36 atoms, 16 k-points, 5 steps): 8.1 min on 32 vCPUs (AMD EPYC).", "VASP, vdW-DF2 single point with band energies (36 atoms, 25 k-points, bands at 39 k-points): 15 min on 32 vCPUs (AMD EPYC).", "Together these used 17 vCPU-hours."]}}